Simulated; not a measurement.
{"formula": "KTl2CeCl6", "space_group": "P2_1/c", "property": "relaxed structure and formation energy", "method": {"name": "r²SCAN+U (U = 1 eV on Ce)", "program": "dft", "known_error": "On oxides and halides of Ce and uranium in our tests, it missed measured formation enthalpies by 0.04 eV per atom on average."}, "notes": ["A learned potential took the relaxation's first steps, and DFT finished it. No distortion of lower symmetry was looked for, except any that an order of spins or orbitals brings, so the crystal may be unstable against one.", "The values with spin–orbit coupling rest on a further run, with no atom moved and the spins started along c. All the others leave it out.", "The hull is built from a list of measured and predicted phases of these elements, in the same method. Most of those were relaxed by a learned potential and then loosely by DFT, which in a few left the potential's cell as it was.", "The energies of the metals with a U, and of O₂, F₂ and Cl₂, each have a shift that is fitted to measured formation enthalpies.", "A label such as Cl1 counts that element's sites, in the structure's order.", "The formation energy is relative to bcc K, hcp Tl, Ce's fitted energy and Cl₂'s fitted energy.", "Our list of phases has no other structure of this formula, so none was compared.", "The electrons with a U may settle in several states, and this is the lowest that a search found in this cell. The moment on Ce is the spin alone, without the orbital moment, which opposes the spin and is usually larger.", "The formation energy isn't corrected for spin–orbit coupling.", "In our tests on UO₂, CeO₂ and CeF₃, the gap in r²SCAN+U was about 1 to 3 eV too narrow (against the measured gaps in Chen and Kaltsoyannis, J. Phys. Chem. C 126, 11426, 2022; Lukens et al., Chemical Science, 2023; and Itoh et al., Journal of Luminescence, 2009).", "r²SCAN+U can choose the wrong magnetic order, or give one to a crystal that really has none."], "caution": "Some of these results are doubtful; see the notes after them.", "values": {"formation_energy_eV_per_atom": -2.008, "energy_above_hull_meV_per_atom": 26, "band_gap_eV": 2.17, "gap_is_direct": true, "least_direct_gap_eV": 2.17, "density_g_per_cm3": 4.03, "volume_Å3_per_atom": 32.99, "magnetic_order": "ferromagnetic", "kind_of_order_is_decided_in_this_method": false, "net_moment_μB_per_formula_unit": 1.0, "band_gap_with_spin_orbit_eV": 2.08, "dimensions_of_bonding": 3, "is_polar": false, "nearest_neighbours_Å": {"Ce–Cl": 2.77, "K–Cl": 3.08, "Tl–Cl": 3.13}, "neighbours": {"K": "6 Cl (2 at 3.08, 2 at 3.10 and 2 at 3.14 Å) [KCl₆ octahedron, angles 80 to 100°]", "Tl": "7 Cl at 3.13 to 3.70 Å [1 more Cl at 4.20 Å]", "Ce": "6 Cl at 2.77 Å [CeCl₆ octahedron]", "Cl1": "1 Ce at 2.77 Å, 1 K at 3.08 Å and 3 Tl (1 at 3.17, 1 at 3.47 and 1 at 3.70 Å)", "Cl2": "1 Ce at 2.77 Å, 1 K at 3.14 Å and 2 Tl at 3.27 and 3.38 Å", "Cl3": "1 Ce at 2.77 Å, 1 K at 3.10 Å and 2 Tl at 3.13 and 3.24 Å"}, "lowest_mixture_of_other_formulas": [{"formula": "K2CeCl5", "space_group": "Pnma", "share_of_atoms": 0.4, "formation_energy_eV_per_atom": -2.52, "structure_is_from": "the Materials Project"}, {"formula": "Tl2CeCl5", "space_group": "Pnma", "share_of_atoms": 0.4, "formation_energy_eV_per_atom": -1.983, "structure_is_from": "Alexandria"}, {"formula": "TlCl", "space_group": "Cmcm", "share_of_atoms": 0.2, "formation_energy_eV_per_atom": -1.166, "structure_is_from": "the Materials Project"}], "energy_above_that_mixture_meV_per_atom": 26}, "structure": {"cell": {"a": 7.443, "b": 8.206, "c": 12.775, "beta": 122.27}, "sites": [["K", "2a", 0, 0, 0], ["Tl", "4e", 0.2074, 0.0765, 0.7368], ["Ce", "2d", 0.5, 0, 0.5], ["Cl", "4e", 0.1438, 0.1699, 0.4541], ["Cl", "4e", 0.2566, 0.7182, 0.423], ["Cl", "4e", 0.3978, 0.0604, 0.2611]], "relaxed_in": "r²SCAN+U (U = 1 eV on Ce)", "before_relaxation": {"source": "a calculated one from the Alexandria database", "space_group": "P2_1/c", "cell": {"a": 7.618, "b": 8.221, "c": 13.142, "beta": 123.13}, "sites": [["K", "2a", 0, 0, 0], ["Tl", "4e", 0.2109, 0.0646, 0.7326], ["Ce", "2d", 0.5, 0, 0.5], ["Cl", "4e", 0.154, 0.1735, 0.4561], ["Cl", "4e", 0.2489, 0.7239, 0.4201], ["Cl", "4e", 0.3948, 0.0637, 0.2659]]}}, "notes_on_the_results": {"notes": ["Through its 7 Cl, Tl shares edges with 3 Tl and 3 Ce, and corners with 4 Tl and 1 Ce. Through its 6 Cl, Ce shares edges with 6 Tl, and corners with 2 Tl. That count leaves out K.", "The magnetic order is undecided, since the lowest states are too close to rank with confidence. The spins lie 7.4 Å or more apart and hardly couple, so they would be paramagnetic at all but the lowest temperatures.", "Occupations of the f shells' natural orbitals, out of 1 for each spin, with U = 1 eV on Ce: Ce, majority 1.00, 0.03 × 3, 0.01 × 3 and minority 0.02 × 3, 0.01 × 3, 0.00.", "The band gap is direct, at the zone-boundary point k = (0.5, 0, 0). Both edges of the gap belong to the majority spin. The valence bands are as high at Γ, to within 0.01 eV. Here k is in the reciprocal axes of the conventional cell."]}, "run_times": {"relaxation_and_ground_state": ["The learned potential PET-MAD, first guess at the structure, which DFT may not use (20 atoms): 12 s on 4 vCPUs (AMD EPYC).", "r²SCAN+U single point, 9 runs (20 atoms): from 65 s (12 k-points, spin-polarised, light settings) to 2.1 min (18 k-points, spin-polarised) on 4 vCPUs (Intel Xeon), summing to 13 min.", "r²SCAN+U single point, 5 runs (spin-polarised, light settings): from 9 s (20 atoms, 12 k-points) to 56 s (40 atoms, 9 k-points) on 16 vCPUs, summing to 2.6 min.", "r²SCAN+U search for the lowest filling of the orbitals, 2 runs (20 atoms, 4 k-points, spin-polarised, light settings): 48 to 59 s each on 4 vCPUs (Intel Xeon).", "r²SCAN+U relaxation, 3 runs (20 atoms, spin-polarised): from 3.5 min (18 k-points, 9 steps) to 4.6 min (60 k-points, 2 steps) on 16 vCPUs (Intel Xeon), summing to 13 min.", "r²SCAN+U single point with band energies, 3 runs (20 atoms, spin-polarised): from 15 s (12 k-points, bands at 16 k-points) to 3.2 min (60 k-points, bands at 70 k-points) on 16 vCPUs, summing to 4.0 min.", "r²SCAN+U+SOC single point with band energies (20 atoms, 12 k-points, bands at 16 k-points): 98 s on 16 vCPUs (AMD EPYC).", "Together these used 6.6 vCPU-hours."]}}